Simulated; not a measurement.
{"formula": "CuHgTeCl", "space_group": "Pbam", "property": "Bader charges", "method": {"name": "r²SCAN+rVV10, with Bader's analysis of the density", "program": "our DFT code", "known_error": "In our tests on over 100 crystals, our DFT code's and VASP's mean charges of an element differed by 0.01 e in the median, and by about 0.3 e at most, in perchlorates, where our DFT code's match a calculation with all the electrons."}, "notes": ["A Bader charge is not an oxidation state: in a salt it's usually smaller, and in an alloy it also counts how the atoms share the space.", "Our own script averages the atoms' charges, and gives any maximum of the density on a bond between two like atoms of a non-metal or metalloid to those atoms.", "The values leave out spin–orbit coupling.", "The remaining notes are on the crystal's structure and ground state.", "r²SCAN binds monovalent Cu in halides too weakly against divalent Cu and the metal, by 0.3 to 0.5 eV for each Cu atom in our tests against measurement. So it makes the real CuCl, CuBr and CuI unstable, and halides with less Cu too stable.", "r²SCAN+rVV10 puts Cu's and Ag's filled d levels too high, so such a compound's gap is typically 0.6 to 1.1 eV too narrow, and can close."], "structure": {"cell": {"a": 7.226, "b": 13.183, "c": 4.436}, "sites": [["Cu", "4g", 0.195, 0.011, 0], ["Hg", "4h", 0.056, 0.7467, 0.5], ["Te", "4h", 0.187, 0.0987, 0.5], ["Cl", "4g", 0.1918, 0.3545, 0]], "relaxed_in": "r²SCAN+rVV10", "starting_structure": "a calculated one, made by putting other elements into a structure from the Materials Project or the Crystallography Open Database and relaxing it with the learned potential PET-OMat"}, "values": {"mean_charges_e": {"Cu": 0.36, "Hg": 0.36, "Te": -0.07, "Cl": -0.65}, "mean_basin_volumes_Å3": {"Cu": 17.0, "Hg": 26.0, "Te": 33.4, "Cl": 29.2}}, "ground_state": {"method": "r²SCAN+rVV10", "program": "our DFT code", "energy_above_hull_meV_per_atom": 33, "magnetic_order": "none"}, "run_times": {"this_property": ["Our DFT code, r²SCAN+rVV10 single point with Bader charges (16 atoms, 135 k-points): 23 s on 16 vCPUs (Intel Xeon)."]}}